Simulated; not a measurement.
{"formula": "Sr2Ti6O11N2", "space_group": "Cm", "property": "band gap", "method": {"name": "HSE06, without phonons or spin–orbit coupling, but for the values that name the coupling", "program": "dft", "known_error": "In our tests on 25 oxides of early transition metals to which it gave 2 to 4 eV, HSE06 missed the measured gap, mostly an edge of absorption, by 0.4 eV on average, and was usually too wide."}, "notes": ["HSE06's band edges were sought on its k-mesh, at points where the ground state's bands lie at or near their edges, and where its own levels pointed to a narrower gap. So a place that symmetry doesn't fix is usually taken from those bands, and is only rough.", "Coordinates of k are in the reciprocal axes of the conventional cell."], "structure": {"cell": {"a": 14.982, "b": 3.824, "c": 9.261, "beta": 99.4}, "sites": [["Sr", "2a", 0, 0, 0], ["Sr", "2a", 0.0927, 0, 0.5422], ["Ti", "2a", 0.3088, 0, 0.0265], ["Ti", "2a", 0.3742, 0, 0.3619], ["Ti", "2a", 0.4179, 0, 0.69], ["Ti", "2a", 0.663, 0, 0.8671], ["Ti", "2a", 0.7057, 0, 0.2225], ["Ti", "2a", 0.7765, 0, 0.5583], ["O", "2a", 0.178, 0, 0.9127], ["O", "2a", 0.2421, 0, 0.2177], ["O", "2a", 0.3761, 0, 0.8826], ["O", "2a", 0.4119, 0, 0.1729], ["O", "2a", 0.4773, 0, 0.5007], ["O", "2a", 0.5388, 0, 0.8021], ["O", "2a", 0.6045, 0, 0.0955], ["O", "2a", 0.6681, 0, 0.4005], ["O", "2a", 0.7801, 0, 0.0332], ["O", "2a", 0.8447, 0, 0.3562], ["O", "2a", 0.9062, 0, 0.6873], ["N", "2a", 0.3072, 0, 0.5422], ["N", "2a", 0.6985, 0, 0.6906]], "relaxed_in": "r²SCAN", "starting_structure": "a calculated one from the Materials Project"}, "values": {"band_gap_eV": 3.11, "gap_type": "indirect", "valence_top_at": "near k = (1.02, 0.47, −0.4)", "conduction_bottom_at": "zone-boundary point k = (1, 0, −0.5)", "least_direct_gap_eV": 3.57, "least_direct_gap_at": "near k = (0.97, 0.41, −0.16)", "band_gap_with_spin_orbit_eV": 3.11}, "ground_state": {"method": "r²SCAN", "program": "dft", "energy_above_hull_meV_per_atom": 41, "band_gap_eV": 2.17, "magnetic_order": "none"}, "notes_on_the_results": {"notes": ["Spin–orbit coupling doesn't change the gap in r²SCAN on this structure, and so is taken not to change HSE06's."]}, "run_times": {"this_property": ["HSE06 single point with band energies (21 atoms, 36 k-points, bands at 6 k-points): 38 s on 16 vCPUs (AMD EPYC).", "r²SCAN+SOC single point with band energies (21 atoms, 36 k-points, with a search for the band edges over many further k-points): 81 s on 16 vCPUs (AMD EPYC).", "Together these used 32 vCPU-minutes.", "Of these, the runs added for a study of the band edges with spin–orbit coupling (methods run: r²SCAN+SOC) used 22 vCPU-minutes.", "A calculation may also rest on runs that weren't added for it."]}}